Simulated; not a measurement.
{"formula": "BaSr6Bi3Fe3O16", "space_group": "I4mm", "property": "altermagnetism and spin splitting", "method": {"name": "r²SCAN+U (U = 2.5 eV on Fe)", "program": "dft", "known_error": "Its classing of a given order agreed with a second analysis for all 137 antiferromagnets in our tests, so it is as sure as the calculated order and structure."}, "notes": ["The values leave out spin–orbit coupling.", "The remaining notes are on the crystal's structure and ground state.", "r²SCAN+U can choose the wrong magnetic order, or give one to a crystal that really has none."], "caution": "The crystal's structure or ground state is in some doubt; see the notes after the results.", "values": {"is_altermagnet": false, "largest_spin_moment_within_a_sphere_μB": 3.73}, "structure": {"cell": {"a": 3.755, "c": 63.175}, "sites": [["Ba", "2a", 0, 0, -0.0008], ["Sr", "2a", 0, 0, 0.092], ["Sr", "2a", 0, 0, 0.1508], ["Sr", "2a", 0, 0, 0.3948], ["Sr", "2a", 0, 0, 0.4545], ["Sr", "2a", 0, 0, 0.6946], ["Sr", "2a", 0, 0, 0.7535], ["Bi", "2a", 0, 0, 0.2985], ["Bi", "2a", 0, 0, 0.5469], ["Bi", "2a", 0, 0, 0.8499], ["Fe", "2a", 0, 0, 0.2209], ["Fe", "2a", 0, 0, 0.6245], ["Fe", "2a", 0, 0, 0.9273], ["O", "2a", 0, 0, 0.0466], ["O", "2a", 0, 0, 0.1903], ["O", "2a", 0, 0, 0.2667], ["O", "2a", 0, 0, 0.3506], ["O", "2a", 0, 0, 0.4946], ["O", "2a", 0, 0, 0.5787], ["O", "2a", 0, 0, 0.6552], ["O", "2a", 0, 0, 0.7977], ["O", "2a", 0, 0, 0.8816], ["O", "2a", 0, 0, 0.9578], ["O", "4b", 0, 0.5, 0.1186], ["O", "4b", 0, 0.5, 0.2268], ["O", "4b", 0, 0.5, 0.4215]], "relaxed_in": "r²SCAN+U (U = 2.5 eV on Fe)", "starting_structure": "a calculated one from the Materials Project"}, "ground_state": {"method": "r²SCAN+U", "program": "dft", "energy_above_hull_meV_per_atom": 96, "magnetic_order": "antiferromagnetic"}, "notes_on_the_results": {"notes": ["In the calculated order, spins are opposed in all of the Fe1–Fe1 pairs at 3.75 Å and in all of the Fe2–Fe2 pairs at 3.75 Å. An element's sites are numbered as they come in the structure. The real crystal's pattern can be another.", "It isn't an altermagnet, since a translation takes one spin's atoms to the other's, which makes the two spins' bands the same at every k-point. None of the orders that were searched is one.", "The remaining notes are on the crystal's structure and ground state.", "Against the structure on which the magnetic orders were first compared, the lowest one's relaxation strains the crystal by up to 1.2% and shifts atoms by up to 0.10 Å.", "The crystal comes out as a metal with its U, which suits insulators: a U favours moments, and an order of charges or orbitals that would open a gap can be missed."]}}